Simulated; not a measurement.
{"formula": "MgRuIr6", "space_group": "P4/mmm", "property": "electric field gradients and quadrupole couplings", "method": {"name": "r²SCAN", "program": "dft", "known_error": "These runs use's own PAW data, which differ from the ground state's."}, "notes": ["The gradients are for atoms at rest. Vzz is the tensor's principal value of largest size. A coupling is the size of eQVzz/h, for the isotope's tabulated quadrupole moment Q (Stone, IAEA, INDC(NDS)-0833, 2021). A site's number counts its element's sites in the structure's order.", "Spin–orbit coupling is left out, which can move the gradients at and beside Ir. In our tests it moved some heavy elements' by next to nothing, and Bi's in Bi₂Se₃ by over half."], "caution": "Some of these results are doubtful; see the notes after them.", "values": {"sites": {"Mg": {"Vzz_1e21_V_per_m2": 0.31, "asymmetry": 0.0, "isotope": "25Mg", "quadrupole_coupling_size_MHz": 1.48, "highest_NQR_line_MHz": 0.444}, "Ru": {"Vzz_1e21_V_per_m2": -0.73, "asymmetry": 0.0, "isotope": "101Ru", "quadrupole_coupling_size_MHz": 8.11, "highest_NQR_line_MHz": 2.43}, "Ir1": {"Vzz_1e21_V_per_m2": -5.52, "asymmetry": 0.0, "Vzz_axis": "along c", "isotope": "191Ir", "quadrupole_coupling_size_MHz": 109, "highest_NQR_line_MHz": 54.5}, "Ir2": {"Vzz_1e21_V_per_m2": -3.31, "asymmetry": 0.0, "Vzz_axis": "along c", "isotope": "191Ir", "quadrupole_coupling_size_MHz": 65.4, "highest_NQR_line_MHz": 32.7}, "Ir3": {"Vzz_1e21_V_per_m2": -5.78, "asymmetry": 0.18, "Vzz_axis": "at right angles to c", "isotope": "191Ir", "quadrupole_coupling_size_MHz": 114, "highest_NQR_line_MHz": 57.4}}}, "structure": {"cell": {"a": 3.838, "c": 7.729}, "sites": [["Mg", "1a", 0, 0, 0], ["Ru", "1b", 0, 0, 0.5], ["Ir", "1c", 0.5, 0.5, 0], ["Ir", "1d", 0.5, 0.5, 0.5], ["Ir", "4i", 0, 0.5, 0.2575]], "relaxed_in": "r²SCAN", "starting_structure": "a calculated one from the Alexandria database"}, "ground_state": {"method": "r²SCAN", "program": "dft", "energy_above_hull_meV_per_atom": 27, "magnetic_order": "none"}, "notes_on_the_results": {"notes": ["At Ir2, a coarser mesh of k-points changes the gradient by 8%.", "By Löwdin's projections in the DFT code, Ir1's d orbitals hold 8.09 electrons, and dxy + dx²−y² − (dxz + dyz)/2 − dz² is +0.22, with z along the axis of Vzz; Ir2's d orbitals hold 7.86 electrons, and dxy + dx²−y² − (dxz + dyz)/2 − dz² is −0.01, with z along the axis of Vzz; Ir3's d orbitals hold 7.94 electrons, and dxy + dx²−y² − (dxz + dyz)/2 − dz² is +0.07, with z along the axis of Vzz. These counts move charge from anions to cations, so they compare only between sites with like neighbours, and to about 0.03 electron. A positive imbalance makes Vzz more positive, but uneven p orbitals, which aren't counted, often outweigh it.", "The gradient at Ir1, Ir2 and Ir3 is less sure than the known error says.", "At Mg and Ru, a coarser mesh of k-points may change the gradient by up to a quarter, or by 0.04 × 10²¹ V/m² where it is small."]}, "run_times": {"this_property": ["r²SCAN single point with electric field gradients (8 atoms, 3,388 k-points): 92 s on 4 vCPUs (Intel Xeon).", "r²SCAN single point with electric field gradients on a coarser k-mesh as a check (8 atoms, 1,620 k-points): 60 s on 4 vCPUs (Intel Xeon).", "r²SCAN single point (8 atoms, 810 k-points): 24 s on 4 vCPUs (AMD EPYC).", "Together these used 12 vCPU-minutes."]}}